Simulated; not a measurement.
{"formula": "NiTa2O6", "space_group": "P4_2/mnm", "property": "the elastic constants, and the bulk, shear and Young's moduli, in a hybrid", "method": {"name": "small strains in a hybrid, starting from the crystal as relaxed in HSEsol", "program": "dft", "run_in": "HSEsol", "as_run": ["The DFT code strained the relaxed crystal in HSEsol. Its stresses aren't corrected for its coarse k-mesh, since r²SCAN may not hold this insulator's state."], "in_general": "The crystal is strained slightly along each independent direction, in the hybrid that relaxed it and its own magnetic order. Each cell's atoms are relaxed on a coarse k-mesh, and r²SCAN's change of stress on a fine one corrects for that, except in a magnetic or correlated insulator, or where a strain nearly closes r²SCAN's gap. The moduli are Hill's means at 0 K. The DFT code relaxes the crystal and each strained cell's atoms, and gives the stresses. Our own scripts combine them and fit the constants."}, "caution": "Some of these results are doubtful; see the notes after them.", "structure": {"cell": {"a": 4.692, "c": 9.034}, "sites": [["Ni", "2a", 0, 0, 0], ["Ta", "4e", 0, 0, 0.3313], ["O", "4f", 0.3095, 0.3095, 0], ["O", "8j", 0.2975, 0.2975, 0.3263]], "relaxed_in": "HSEsol", "starting_structure": "a measured one from the Crystallography Open Database"}, "values": {"bulk_modulus_in_GPa": 223, "shear_modulus_in_GPa": 100, "Young's_modulus_in_GPa": 261}, "notes_on_the_results": {"notes": ["The DFT code strained the relaxed crystal in HSEsol. Its stresses aren't corrected for its coarse k-mesh, since r²SCAN may not hold this insulator's state.", "Elastic constants in GPa (atoms relaxed under strains of about 1%, x along a and y in the plane of a and b, averaged over magnetic domains): C₁₁ = 283, C₁₂ = 188, C₁₃ = 165, C₃₃ = 426, C₄₄ = 94.5, C₆₆ = 207.", "A polycrystal, by Hill's mean: bulk modulus 223 GPa, shear modulus 99.9 GPa, Young's modulus 261 GPa, Poisson's ratio 0.31."]}, "run_times": {"this_calculation": ["HSEsol relaxation in a fixed cell for the elastic constants, 7 runs (36 atoms, 12 k-points, spin-polarised): from 18 min (3 steps) to 58 min (15 steps) on 16 vCPUs, summing to 4.3 h."]}}